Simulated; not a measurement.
{"material": "amorphous Hf₅₉Si₂₆Sc₁₅ oxynitride with 43% N", "family": "amorphous high-κ oxides", "design": {"base": "Hf", "second": "Sc", "second_percent": 15, "third": "Si", "third_percent": 26, "fourth": null, "fourth_percent": 0, "nitrogen": 43}, "nominal_atomic_percent": {"Hf": 22.83, "N": 26.36, "O": 34.94, "Sc": 5.8, "Si": 10.06}, "method": "One cell of this glass, which learned potentials quenched from the melt and DFT then relaxed. One cell's values scatter about the glass's. Springs kept the hot anions from pairing. So fast a quench leaves more disorder than a real glass has, and the composition may really crystallise or unmix. VASP then calculated the cells in r²SCAN+rVV10 at one k-point, without spin. A cell counts as relaxed if no force is over 0.15 eV/Å. A learned potential proposes how the ions follow a strain or a field, and directions in which it slides are pinned. That can leave one cell's modulus a fifth too high. The moduli are Voigt's averages, an upper bound. Neighbours are counted within 1.32 times the cation's usual distance to its three nearest anions, and their means are over the cations. The mean bond length averages each kind of bond's median. The formation energy is from the elements' crystals and molecules, whose runs had their own cutoff and k-meshes, with no correction. The electrons' responses are plain r²SCAN's. The spectrum is of independent electrons on a finer mesh, with the empty bands raised by HSE06's shift. Tauc's line is fitted where α is 30,000 to 200,000 per cm, and no gap is given where it ends well below the cells' lowest transitions. The index is at 633 nm, from ε∞ in a finite field, with that spectrum's dispersion.", "check_against_measurements": {"summary": "Against measurements on dense films and bulk glasses of oxides and oxynitrides, this method's mean error, and its root-mean-square error in a change, were: density 1% low and 5% (45 cases); Young's modulus 18% low and 21% (29 cases); index 1% high and 3% (34 cases); dielectric constant κ 3% low and 37% (76 cases); Tauc gap 13% low and 23% (31 cases, and 1 with no value). Over amorphous materials of all sorts, they were 1% high and 2% for 50 bond lengths, and 1% high and 13% for 53 coordination numbers. No formation energy or thermal conductivity was compared.", "properties": {"density": {"bar": "met", "least_change_taken_as_resolved": "12%"}, "Young's modulus": {"bar": "missed, with an error in a change of 21% (23% among films), against a bar of 11% and 64% for predicting no change", "least_change_taken_as_resolved": "26%"}, "refractive index": {"bar": "missed, with an error in a change of 4.1% among films, against a bar of 3.5% and 19% for predicting no change", "least_change_taken_as_resolved": "7%"}, "dielectric constant κ": {"bar": "missed, with an error in a change of 37% (45% among films), against a bar of 15% and 90% for predicting no change", "least_change_taken_as_resolved": "57%"}, "Tauc gap": {"bar": "missed, with an error in a change of 23%, against a bar of 9% and 39% for predicting no change", "least_change_taken_as_resolved": "26%"}, "mean bond length": {"bar": "missed, with an error in a change of 2.7% among films, against a bar of 2% and 22% for predicting no change", "least_change_taken_as_resolved": "4%"}, "mean coordination number": {"bar": "missed, with an error in a change of 13% (15% among films), against a bar of 10% and 69% for predicting no change", "least_change_taken_as_resolved": "17%"}}}, "atoms_in_the_cell": {"Hf": 23, "N": 26, "O": 36, "Sc": 6, "Si": 10}, "density_g_per_cm3": 7.484, "youngs_modulus_gpa": 169.22, "mean_coordination": 5.436, "mean_bond_length_angstrom": 2.061, "formation_energy_ev_per_atom": -2.717, "static_dielectric_constant": 16.922, "refractive_index": 2.229, "tauc_gap_ev": 4.113, "bulk_modulus_gpa": 143.706, "shear_modulus_gpa": 64.898, "electronic_dielectric_constant": 4.76, "hse06_gap_between_levels_at_gamma_ev": 3.943, "failures": [], "structure_from_the_learned_potential": {"cubic_cell_side_angstrom": 10.764, "positions_angstrom": {"Hf": [[7.177, 3.498, 2.106], [1.604, 5.081, 0.999], [9.217, 3.642, 10.028], [1.483, 8.838, 10.475], [4.571, 2.215, 8.641], [6.692, 8.281, 2.145], [5.448, 5.085, 7.598], [5.89, 5.552, 10.555], [5.482, 2.814, 5.145], [7.87, 5.694, 4.495], [9.623, 6.396, 1.838], [2.253, 4.605, 5.416], [2.144, 0.109, 7.782], [3.652, 10.493, 5.204], [7.167, 0.055, 9.484], [8.412, 6.529, 7.691], [1.642, 2.057, 0.102], [5.089, 7.648, 5.237], [6.781, 0.637, 3.312], [9.779, 9.723, 7.348], [7.864, 2.001, 7.039], [4.766, 5.278, 3.248], [9.714, 0.579, 1.189]], "N": [[6.054, 9.155, 8.669], [4.053, 8.783, 3.869], [3.785, 3.674, 4.24], [7.772, 10.75, 7.506], [4.346, 6.876, 9.776], [8.545, 10.057, 0.016], [5.712, 2.009, 2.097], [5.412, 10.191, 1.784], [9.524, 5.614, 5.936], [10.326, 2.223, 0.293], [3.291, 5.982, 1.902], [10.712, 8.176, 6.172], [9.461, 4.811, 8.388], [3.014, 8.651, 1.262], [8.015, 7.395, 0.861], [0.981, 10.626, 0.819], [0.834, 9.21, 8.465], [2.825, 0.133, 3.076], [10.707, 0.789, 3.148], [9.361, 7.225, 3.843], [1.746, 3.182, 1.873], [6.338, 6.943, 3.739], [6.035, 3.056, 7.128], [4.796, 4.211, 9.38], [5.59, 1.165, 10.054], [6.53, 4.15, 4.016]], "O": [[7.233, 1.598, 5.059], [0.828, 3.251, 4.534], [2.018, 6.774, 10.509], [3.511, 1.4, 0.846], [9.609, 10.649, 5.531], [3.583, 4.582, 6.994], [4.119, 0.786, 7.123], [10.292, 4.975, 0.548], [4.747, 7.292, 7.291], [8.177, 2.066, 9.057], [8.292, 1.737, 2.325], [9.528, 2.911, 6.361], [2.586, 9.105, 6.434], [1.88, 6.727, 7.581], [0.764, 6.41, 2.295], [1.005, 4.17, 6.983], [5.674, 9.543, 5.889], [6.908, 5.971, 8.853], [8.99, 8.076, 8.958], [0.874, 9.057, 3.247], [1.159, 6.24, 4.776], [7.614, 4.236, 0.233], [10.443, 8.06, 0.412], [2.604, 1.607, 9.066], [5.555, 4.593, 1.535], [6.863, 5.888, 6.286], [8.912, 4.649, 2.858], [1.852, 4.004, 10.024], [7.914, 8.345, 6.617], [2.01, 0.777, 5.75], [3.316, 9.257, 9.056], [7.943, 9.744, 3.069], [3.661, 6.28, 4.741], [4.909, 1.034, 4.335], [5.328, 7.246, 1.159], [0.161, 0.71, 7.519]], "Sc": [[9.763, 9.375, 4.063], [3.412, 2.175, 2.79], [2.693, 5.427, 8.827], [2.273, 7.359, 3.288], [10.692, 2.989, 2.81], [0.172, 1.459, 5.516]], "Si": [[10.168, 4.348, 6.936], [4.591, 8.231, 8.729], [5.098, 0.981, 0.887], [1.399, 8.177, 7.164], [6.758, 9.41, 7.129], [3.856, 9.645, 2.388], [8.943, 8.403, 10.579], [1.228, 10.545, 2.574], [3.677, 7.164, 0.652], [10.432, 6.822, 5.141]]}}, "structure_relaxed_by_dft": {"cubic_cell_side_angstrom": 10.748, "positions_angstrom": {"Hf": [[7.169, 3.497, 2.111], [1.602, 5.075, 0.983], [9.207, 3.623, 10.021], [1.464, 8.815, 10.45], [4.55, 2.243, 8.631], [6.686, 8.281, 2.143], [5.47, 5.068, 7.603], [5.911, 5.578, 10.573], [5.428, 2.8, 5.192], [7.846, 5.665, 4.497], [9.607, 6.387, 1.846], [2.261, 4.62, 5.409], [2.135, 0.116, 7.76], [3.65, 10.482, 5.193], [7.153, 0.075, 9.484], [8.393, 6.523, 7.681], [1.647, 2.051, 0.09], [5.091, 7.625, 5.235], [6.773, 0.651, 3.329], [9.756, 9.717, 7.347], [7.877, 2.001, 7.035], [4.761, 5.265, 3.251], [9.696, 0.564, 1.181]], "N": [[6.041, 9.152, 8.657], [4.078, 8.766, 3.85], [3.767, 3.675, 4.224], [7.752, 10.738, 7.501], [4.336, 6.88, 9.777], [8.511, 10.024, 0.032], [5.705, 2.004, 2.09], [5.409, 10.172, 1.763], [9.523, 5.608, 5.935], [10.32, 2.186, 0.266], [3.288, 5.981, 1.892], [10.7, 8.184, 6.14], [9.436, 4.784, 8.372], [2.998, 8.643, 1.255], [7.973, 7.34, 0.837], [0.963, 10.596, 0.836], [0.832, 9.171, 8.435], [2.821, 0.121, 3.079], [10.697, 0.808, 3.158], [9.347, 7.216, 3.827], [1.752, 3.172, 1.853], [6.335, 6.921, 3.724], [6.07, 3.06, 7.165], [4.782, 4.24, 9.385], [5.572, 1.184, 10.028], [6.502, 4.123, 4.045]], "O": [[7.202, 1.594, 5.085], [0.84, 3.267, 4.5], [2.003, 6.765, 10.465], [3.497, 1.378, 0.843], [9.586, 10.654, 5.537], [3.625, 4.527, 6.961], [4.117, 0.852, 7.065], [10.277, 4.889, 0.616], [4.744, 7.276, 7.289], [8.173, 2.031, 9.072], [8.287, 1.733, 2.323], [9.529, 2.911, 6.333], [2.604, 9.085, 6.419], [1.886, 6.686, 7.503], [0.771, 6.434, 2.25], [1.022, 4.141, 6.972], [5.659, 9.534, 5.88], [6.916, 5.956, 8.859], [8.969, 8.068, 8.935], [0.86, 9.047, 3.257], [1.153, 6.239, 4.74], [7.609, 4.223, 0.242], [10.407, 8.023, 0.405], [2.61, 1.588, 9.052], [5.567, 4.6, 1.547], [6.847, 5.914, 6.279], [8.878, 4.642, 2.868], [1.845, 3.998, 9.989], [7.915, 8.343, 6.594], [1.998, 0.765, 5.735], [3.3, 9.246, 9.041], [7.912, 9.726, 3.105], [3.653, 6.274, 4.734], [4.889, 1.049, 4.313], [5.321, 7.247, 1.158], [0.16, 0.714, 7.527]], "Sc": [[9.737, 9.365, 4.086], [3.411, 2.165, 2.785], [2.703, 5.421, 8.812], [2.262, 7.357, 3.263], [10.662, 3.002, 2.779], [0.179, 1.474, 5.481]], "Si": [[10.169, 4.339, 6.924], [4.58, 8.22, 8.72], [5.092, 0.98, 0.882], [1.4, 8.156, 7.134], [6.749, 9.403, 7.12], [3.857, 9.631, 2.376], [8.901, 8.372, 10.564], [1.221, 10.532, 2.586], [3.673, 7.17, 0.654], [10.415, 6.816, 5.128]]}}, "run_times": ["melt and quench on the learned potential PET-MAD-S 1.6 (with VASP's single points, to correct its pressure), 6 runs (98 to 101 atoms): 7,157 to 10,677 s each on 4 vCPUs (AMD EPYC).", "r²SCAN+rVV10 relaxation in VASP, 6 runs (98 to 101 atoms): 538 to 3,297 s each on 16 vCPUs (AMD EPYC, Intel Xeon).", "r²SCAN response to a field in VASP, 4 runs (98 to 101 atoms): 1,548 to 2,586 s each on 16 vCPUs (AMD EPYC).", "r²SCAN+rVV10 force constants in VASP, 4 runs (98 to 101 atoms): 550 to 1,230 s each on 16 vCPUs (AMD EPYC, Intel Xeon).", "r²SCAN+rVV10 elastic constants in VASP, 6 runs (98 to 101 atoms): 899 to 1,800 s each on 16 vCPUs (AMD EPYC, Intel Xeon).", "HSE06 levels in VASP, 4 runs (98 to 101 atoms): 154 to 273 s each on 16 vCPUs (AMD EPYC, Intel Xeon).", "r²SCAN optical spectrum in VASP, 4 runs (98 to 101 atoms): 875 to 1,099 s each on 16 vCPUs (AMD EPYC)."]}